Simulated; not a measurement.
{"formula": "TaMoPt2", "space_group": "P4/mmm", "property": "optical response and colour of a metal", "method": {"name": "r²SCAN", "program": "dft", "known_error": "In our tests on 21 metals, its reflectance near 633 nm missed the measured one by 4 percentage points in the median, but by 19 to 28 in copper, TiN and AuAl₂, and in an earlier test by 38 in VN."}, "notes": ["The spectrum is that of independent particles, without local fields or spin–orbit coupling. The free electrons' damping isn't calculated, but taken as 0.1 eV. The transitions between bands are smeared by 0.1 eV, and their lifetimes, which would smooth peaks and dips, are left out.", "A reflectance is a flat surface's at normal incidence, and the colour is that of its mirror reflection in daylight. They and ε are means over polarisations. The film is free-standing and has that mean ε, and the sunlight is AM1.5G. The sphere is far smaller than the wavelength, and a value for a range is a mean over photon energy.", "The lowest plasmon is taken as the first energy at which ε₁ rises through zero with an ε₂ under 2, or under 5 if that zero is sharp. The strongest peak of energy loss can lie far higher. Over 8 eV ε₁ often grazes zero, so the plasmon can be many eV wide, and another zero could have counted. Its energy hasn't been tested against measurement."], "structure": {"cell": {"a": 3.899, "c": 4.11}, "sites": [["Ta", "1a", 0, 0, 0], ["Mo", "1c", 0.5, 0.5, 0], ["Pt", "2e", 0, 0.5, 0.5]], "relaxed_in": "r²SCAN", "starting_structure": "a calculated one from the Alexandria database"}, "values": {"unscreened_plasma_energy_of_free_electrons_eV": 5.42, "least_unscreened_plasma_energy_over_polarisations_eV": 5.02, "polarisation_of_plasmon_and_onset": "across c", "lowest_plasmon_eV": 13.85, "interband_onset_eV": null, "reflectance_percent": {"450 nm": 62, "550 nm": 60, "633 nm": 59, "650 nm": 59}, "permittivity_at_633_nm": {"ε1": 3.5, "ε2": 34}, "interband_ε2": {"0.5 eV": 38, "0.75 eV": 36, "1 eV": 36, "1.25 eV": 45, "1.5 eV": 39, "2 eV": 34, "3 eV": 18, "5 eV": 13}, "colour_CIELAB": {"L*": 82, "a*": -1, "b*": -1, "C*": 1}, "sunlight_absorbed_by_an_opaque_piece_percent": 37, "daylight_through_a_10_nm_film_percent": 12, "width_of_hyperbolic_range_eV": 0.0, "absorption_of_a_small_sphere_in_water_um2_per_um3": {"400 to 700 nm": 10, "700 to 1350 nm": 3.7}, "mean_interband_ε2_from_800_to_2500_nm": 39}, "ground_state": {"method": "r²SCAN", "program": "dft", "energy_above_hull_meV_per_atom": 72, "magnetic_order": "none"}, "notes_on_the_results": {"notes": ["The free electrons' plasma energy is 5.42 eV (5.6 across c and 5.0 along c). The plasmon is given for light polarised across c, where the crystal conducts best. That polarisation's ε₁ first rises through zero at 0.82 eV, but with an ε₂ of 39 that is too damped to count as a plasmon. The lowest zero that is sharp, or has little loss, is the plasmon at 13.85 eV. By axis, the lowest plasmons are: none under 8 eV (a zero at 0.82 eV is too damped) across c and 7.61 eV (a zero at 1.85 eV is too damped) along c.", "Up to 8 eV, the mean ε₂ of the transitions between bands has a local peak of 46 at 1.2 eV. For light polarised across c, the ε₂ of the transitions between bands is already over 1 at 0.3 eV, the lowest energy that is looked at, so no onset is given. A clear window, in which it stays under 1 just above the plasmon, is looked for only where the plasmon lies under 5 eV.", "At 633 nm, by axis, ε is 4.4 + 43i across c and 1.8 + 16i along c. Depending on the polarisation, it reflects 64% across c and 48% along c, a contrast of 16 points.", "The absorption of a small sphere of it in water has no strong, clear peak between 0.5 and 5 eV, but rises to 41 μm² per μm³ by 5 eV. The sphere's plasmon needs ε₁ near −3.5 and a small ε₂.", "From 2.07 eV to 5.32 eV, ε₁ is negative for one polarisation and positive for another, and that is the widest of several such stretches. But to count as hyperbolic it has to be larger in size than ε₂ in both, and no such range is 0.05 eV wide. Within that stretch it comes nearest at 3.39 eV, where ε is −5.3 + 20i across c and 3.8 + 14i along c."]}, "run_times": {"this_property": ["r²SCAN single point with independent-particle optics (4 atoms, 896 k-points, 448-point k-mesh for the optics, 73 bands, k·p interpolation between the k-points): 31 s on 4 vCPUs (AMD EPYC)."]}}